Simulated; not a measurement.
{"formula": "Ta3N5", "space_group": "Cmcm", "property": "phonon spectrum", "method": {"name": "harmonic phonons by finite displacements in r²SCAN", "program": "The DFT code for the forces and phonopy 4.13 for the interpolation, with our own scripts for the force constants and sums", "known_error": "In our tests of r²SCAN on insulators without moments, the highest optical frequency at Γ, without any longitudinal shift, was typically 1.3% from the measured one (91 crystals) and the entropy at 298 K 1.2% (62), with nine in ten within about 6 and 4%, but one soft polar mode was 30% too low."}, "notes": ["The force constants are from frozen waves at 6 distinct wavevectors, on a superlattice that is at least 7 Å across.", "The LO–TO splitting is from Born charges and ε∞ found by perturbation theory with r²SCAN.", "The optical frequencies at Γ are without the shift of the longitudinal modes.", "The sums over the modes are given whether or not the crystal survives to each temperature, and leave out anharmonicity and thermal expansion.", "An instability between the calculated wavevectors could be missed, as could a weak one to a uniform strain.", "The Debye temperature is that of a Debye spectrum with the same mean frequency, and can lie far from the usual one, which rests on the sound waves.", "The dispersion's lines are in the reciprocal axes of the conventional cell, and run from Γ up to the wave that doubles the primitive cell. A point with * is interpolated, which is least sure for the lowest branches, and can make a real mode imaginary. At ζ = 0 the longitudinal modes have their shift for that direction. On a superlattice under 10 Å across, a low mode with * can be off by half or more, as one was in our test of HfVGe. Here the interpolation may well make the lowest modes too soft.", "Wavevectors q are in the reciprocal axes of the conventional cell.", "The values leave out spin–orbit coupling.", "The remaining notes are on the crystal's structure and ground state.", "The gap in r²SCAN is typically 20 to 30% too narrow, by our tests."], "caution": "Some of these results are doubtful; see the notes after them.", "structure": {"cell": {"a": 3.873, "b": 10.261, "c": 10.296}, "sites": [["Ta", "4c", 0, 0.1968, 0.25], ["Ta", "8f", 0, 0.1333, 0.56], ["N", "4c", 0, 0.763, 0.25], ["N", "8f", 0, 0.047, 0.1188], ["N", "8f", 0, 0.3079, 0.0741]], "relaxed_in": "r²SCAN", "starting_structure": "a measured one from the Crystallography Open Database"}, "values": {"has_imaginary_modes": false, "highest_frequency_cm-1": 954, "optical_frequencies_at_gamma_cm-1": [87, 89, 89, 98, 103, 120, 122, 127, 139, 156, 170, 183, 190, 199, 232, 250, 269, 271, 286, 307, 319, 321, 400, 408, 462, 470, 501, 515, 520, 528, 541, 546, 558, 587, 588, 608, 614, 694, 694, 702, 744, 782, 853, 867, 898], "highest_longitudinal_frequency_at_gamma_cm-1": 954, "frequencies_at_zone_boundary_cm-1": {"q = (0, 0, 1/2)": [54, 54, 55, 55, 98, 98, 106, 106, 119, 119, 126, 126, 143, 143, 202, 202, 219, 219, 253, 253, 300, 300, 308, 308, 403, 403, 483, 483, 491, 491, 518, 518, 525, 525, 568, 568, 608, 608, 642, 642, 678, 678, 733, 733, 834, 834, 886, 886], "q = (1, 0, 0)": [56, 80, 88, 97, 98, 98, 103, 108, 109, 109, 115, 129, 167, 171, 195, 199, 200, 224, 232, 236, 286, 308, 317, 362, 363, 382, 460, 472, 478, 478, 496, 512, 539, 541, 580, 582, 588, 604, 606, 648, 664, 694, 700, 742, 818, 832, 923, 946], "q = (1, 0, 1/2)": [75, 75, 84, 84, 101, 101, 106, 106, 113, 113, 117, 117, 172, 172, 198, 198, 212, 212, 232, 232, 306, 306, 330, 330, 373, 373, 483, 483, 490, 490, 498, 498, 512, 512, 584, 584, 616, 616, 641, 641, 642, 642, 731, 731, 830, 830, 930, 930], "q = (1/2, 1/2, 0)": [85, 93, 100, 103, 111, 115, 121, 122, 151, 179, 184, 192, 208, 212, 216, 237, 240, 250, 257, 267, 285, 298, 368, 370, 375, 410, 419, 423, 436, 450, 459, 466, 482, 487, 541, 571, 594, 600, 705, 707, 748, 773, 840, 864, 880, 898, 911, 926], "q = (1/2, 1/2, 1/2)": [94, 94, 103, 103, 108, 108, 123, 123, 167, 167, 191, 191, 202, 202, 220, 220, 256, 256, 271, 271, 275, 275, 364, 364, 398, 398, 435, 435, 442, 442, 468, 468, 481, 481, 547, 547, 599, 599, 706, 706, 759, 759, 850, 850, 890, 890, 919, 919]}, "dispersion_cm-1": {"(ζ, 0, 0)": {"ζ = 0": [0, 0, 0, 87, 89, 89, 98, 103, 120, 122, 127, 139, 156, 170, 183, 190, 199, 232, 250, 269, 271, 285, 318, 319, 321, 400, 408, 470, 501, 515, 520, 528, 541, 546, 558, 587, 588, 608, 614, 689, 694, 702, 744, 782, 837, 853, 867, 898], "ζ = 1/2*": [85, 98, 100, 101, 108, 117, 121, 122, 154, 167, 191, 191, 194, 202, 234, 239, 240, 259, 266, 272, 307, 308, 326, 372, 373, 415, 424, 427, 428, 447, 459, 463, 476, 492, 543, 570, 594, 599, 706, 706, 749, 773, 836, 861, 880, 899, 913, 927], "ζ = 1": [56, 80, 88, 97, 98, 98, 103, 108, 109, 109, 115, 129, 167, 171, 195, 199, 200, 224, 232, 236, 286, 308, 317, 362, 363, 382, 460, 472, 478, 478, 496, 512, 539, 541, 580, 582, 588, 604, 606, 648, 664, 694, 700, 742, 818, 832, 923, 946]}, "(0, ζ, 0)": {"ζ = 0": [0, 0, 0, 87, 89, 89, 98, 103, 120, 122, 127, 139, 157, 170, 183, 190, 199, 232, 250, 269, 271, 285, 307, 321, 376, 408, 462, 470, 477, 501, 520, 528, 541, 546, 558, 587, 588, 608, 614, 635, 694, 698, 702, 744, 782, 867, 898, 954], "ζ = 1/2*": [37, 51, 91, 92, 93, 95, 99, 111, 115, 117, 121, 123, 161, 170, 186, 191, 192, 237, 243, 251, 286, 293, 313, 357, 367, 389, 461, 466, 470, 503, 506, 514, 534, 540, 584, 588, 589, 591, 612, 644, 677, 694, 701, 744, 802, 850, 914, 950], "ζ = 1": [56, 80, 88, 97, 98, 98, 103, 108, 109, 109, 115, 129, 167, 171, 195, 199, 200, 224, 232, 236, 286, 308, 317, 362, 363, 382, 460, 472, 478, 478, 496, 512, 539, 541, 580, 582, 588, 604, 606, 648, 664, 694, 700, 742, 818, 832, 923, 946]}, "(0, 0, ζ)": {"ζ = 0": [0, 0, 0, 87, 89, 97, 98, 103, 120, 122, 127, 139, 156, 170, 183, 190, 206, 232, 250, 269, 285, 299, 307, 319, 400, 408, 462, 470, 501, 510, 515, 520, 528, 541, 558, 582, 588, 608, 614, 658, 694, 694, 702, 744, 823, 853, 867, 898], "ζ = 1/4*": [28, 29, 52, 74, 79, 98, 104, 114, 120, 125, 127, 135, 137, 161, 192, 199, 206, 239, 240, 264, 292, 302, 306, 316, 400, 406, 470, 474, 493, 515, 517, 521, 521, 527, 560, 579, 606, 609, 612, 665, 672, 689, 719, 741, 826, 845, 875, 895], "ζ = 1/2": [54, 54, 55, 55, 98, 98, 106, 106, 119, 119, 126, 126, 143, 143, 202, 202, 219, 219, 253, 253, 300, 300, 308, 308, 403, 403, 483, 483, 491, 491, 518, 518, 525, 525, 568, 568, 608, 608, 642, 642, 678, 678, 733, 733, 834, 834, 886, 886]}}, "density_of_states": {"bin_width_cm-1": 50, "percent_of_modes": [0, 8, 12, 9, 9, 6, 4, 6, 5, 8, 5, 6, 3, 3, 4, 2, 3, 3, 4]}, "mean_frequency_cm-1": 401, "mean_frequency_by_element_cm-1": {"Ta": 165, "N": 543}, "debye_temperature_of_the_mean_frequency_K": 770, "widest_gap_cm-1": 0, "zero_point_energy_meV_per_atom": 74.7, "vibrational_free_energy_meV_per_atom": {"50 K": 74, "100 K": 73, "200 K": 64, "298 K": 48, "600 K": -36, "1000 K": -201}, "vibrational_entropy_J_per_K_mol_atoms": {"50 K": 1.4, "100 K": 5.1, "200 K": 12.5, "298 K": 18.9, "600 K": 33.3, "1000 K": 45.2}, "isochoric_heat_capacity_J_per_K_mol_atoms": {"50 K": 3.2, "100 K": 7.7, "200 K": 14.1, "298 K": 17.9, "600 K": 22.6, "1000 K": 24.0}, "isochoric_specific_heat_at_298_K_J_per_g_K": 0.234, "mean_on_site_force_constant_N_per_m": {"Ta": 384, "N": 280}, "rms_displacement_along_one_axis_at_298_K_Å": null, "rms_displacement_along_one_axis_at_0_K_Å": null, "rms_displacement_by_axis_at_298_K_Å": null}, "measured": ["Measured on Ta3N5 (orthorhombic Ta3N5, Cmcm): highest zone-centre phonon 910 cm⁻¹ (film, 300 K, Raman spectroscopy)."], "ground_state": {"method": "r²SCAN", "program": "dft", "energy_above_hull_meV_per_atom": 0, "magnetic_order": "none"}, "notes_on_the_results": {"notes": ["No mode is imaginary at the wavevectors that were calculated. Between them the interpolation dips to 17i cm⁻¹ in a few modes, which is probably its own error.", "The zone's boundary is listed only where a wave doubles the cell. The softest mode there has 91% of its kinetic energy on Ta, and moves the atoms mostly along a.", "The spectrum has no gap wider than 6 cm⁻¹.", "The displacements are unsettled and may be far off, and the sums at 50 to 200 K are less sure than the rest, since they rest on the longest waves, which the interpolation makes too soft."]}, "run_times": {"this_property": ["r²SCAN single point (16 atoms, 128 k-points): 9 s on 4 vCPUs (AMD EPYC).", "r²SCAN single point, 65 runs: from 8 s (16 atoms, 128 k-points) to 50 s (32 atoms, 64 k-points) on 16 vCPUs, summing to 23 min.", "r²SCAN DFPT permittivity and Born charges with their ground state (16 atoms, 80 k-points, 448-point k-mesh for the field's response in a reduced basis): 2.2 min on 16 vCPUs (AMD EPYC).", "phonopy, phonon spectrum and thermal properties from given force constants (16 atoms): 6 s on 4 vCPUs (AMD EPYC).", "phonopy, phonon density of states from given force constants (16 atoms): 3 s on 4 vCPUs (AMD EPYC).", "phonopy, phonon dispersion from given force constants (16 atoms): 1 s on 4 vCPUs (AMD EPYC).", "Together these used 6.7 vCPU-hours."]}}